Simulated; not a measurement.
{"material": "amorphous SiO₂/largely crystalline HfO₂ with an oxide layer of 75% Ba and 25% Eu", "family": "dipole layers between amorphous silica and largely crystalline hafnia", "design": {"dopant": "Eu", "codopant": "Ba", "share": 75}, "added_cations_1e14_per_cm2": {"Ba": 5.44, "Eu": 1.81}, "method": "Learned potentials made this structure. NEP89 quenched the two films, and PET-MAD relaxed them, and then, with every mass set to 25 u, melted the middle of the stack at 5000 K, held it at 3200 K for 4.5 ps, cooled it to 1400 K in 9 ps and then to 100 K, and relaxed it. r²SCAN in VASP at 420 eV (PAW, Γ point, dipole correction) then relaxed it for up to 12 steps, towards 0.12 eV/Å. Atoms tagged 0 stayed where the potentials put them, and those tagged 2 moved as one body. A threshold shift is the vacuum step of a blank, which is the same stack with a layer of HfO₂, less this stack's. The learned potential is poor for open 4f shells, so it melted Y in place of Eu, and only the DFT relaxation tells the two apart. There Eu is trivalent, with its 4f electrons held in the core, so their levels are left out of the gap. Our DFT code has no PAW file of Eu, Gd or Yb with 4f in the core, so VASP calculated these cells. The undoped ones are our DFT code's.", "check_against_measurements": "This method missed its check: for six elements, differences between mean shifts were 0.32 V off, where 0.25 was allowed and predicting no change gives 0.44. That supports a large change's direction, and not its size. The other quantities are unchecked. No measured shift was compared for Ba. No measured shift was compared for Eu.", "limits": "There is no silicon channel, gate metal or fixed charge, and the layer was put at the interface by hand. The potentials have no explicit long-range electrostatics. PET-MAD's energies favour large dipoles more than r²SCAN's do, so it probably exaggerates differences between layers. The slab's free faces can set its gap. The melt's height is fixed by an assumed volume for each oxide, which the added thickness mostly repeats.", "note": "This is one small glass. Its step scatters from glass to glass by 0.6 to 1.2 V, depending on the layer, so only the mean of many is a prediction. A state's shares are of its weight inside VASP's PAW spheres, and another division would give other shares.", "zero_of_the_shifts": "The blank only adds HfO₂ to HfO₂, which should shift nothing, yet its vacuum step lies 0.26 ± 0.05 V from that of the stack with no layer, for an unknown cause. So the zero of these shifts is unsure by about that much, and those from the blank were mostly more negative than the measured ones.", "threshold_shift_of_all_cells_V": {"mean": -1.198, "standard_error": 0.086, "cells": 127, "mean_from_the_stack_with_no_layer": -0.934}, "r2SCAN": {"vacuum_step_hafnia_less_silica_eV": -0.41, "slab_gap_eV": 3.577, "highest_filled_state_shares": {"O": 0.95, "Si": 0.0, "Hf": 0.01, "Ba": 0.02, "Eu": 0.01}, "lowest_empty_state_shares": {"O": 0.42, "Si": 0.2, "Hf": 0.06, "Ba": 0.13, "Eu": 0.18}, "threshold_shift_V": -0.474, "largest_force_left_eV_per_angstrom": 0.194, "dopants": {"Ba": {"effective_coordination_number": 4.4, "oxygen_bond_angstrom": 2.639, "share_of_its_oxygens_on_Si": 0.42, "share_of_its_oxygens_on_Hf": 0.62}, "Eu": {"effective_coordination_number": 4.94, "oxygen_bond_angstrom": 2.301, "share_of_its_oxygens_on_Si": 0.0, "share_of_its_oxygens_on_Hf": 1.0}}, "Si_O_Si_bridges": 45, "oxygens_on_one_Si": 6, "O_O_bonds": 0}, "structure_from_the_learned_potentials": {"cell_angstrom": [10.5, 10.5, 30.0], "elements": "O Si O O O O Si O O O Si O O Si O O Si Si Si O O Si O O O Si Si O Si O O O Si O O Si Si O O Si O Si O Si O O O O Si Si O O Si O O Si O O Si O O O O O O O Si O O O Si O O O Hf O O O O O Hf O O Hf O O Hf O O O Hf O O O Hf O O O Hf O Hf O O O O O O O O O O O Hf O O Hf Hf Hf O O Hf O O Hf Hf Hf Hf Hf Hf Hf O O O Hf Hf Hf O O O O O O Hf O O O Ba O O Ba O Eu O O Ba Ba Ba Ba O O Eu", "tags": "01001000101100110111010010110011010010011000100000010010000101110110111111221222111211221221211221211122211212222211212222212122211111112111121211111111111111111", "positions_angstrom": [[7.891, 5.193, 6.552], [9.251, 1.818, 10.546], [6.822, 0.282, 8.281], [1.609, 0.13, 8.232], [1.434, 2.48, 10.432], [0.536, 1.276, 6.11], [8.693, 3.921, 7.216], [8.406, 7.182, 8.253], [3.765, 8.854, 11.8], [0.491, 7.145, 8.145], [8.77, 4.705, 10.337], [7.701, 1.842, 10.112], [2.058, 3.404, 5.602], [9.74, 7.282, 9.192], [9.653, 6.083, 10.33], [7.209, 9.251, 10.228], [4.563, 2.6, 8.49], [2.52, 7.807, 11.689], [3.552, 5.016, 13.037], [7.218, 4.939, 10.811], [5.439, 8.671, 7.985], [8.669, 9.389, 10.956], [3.94, 5.146, 5.463], [1.858, 6.798, 5.872], [2.597, 4.879, 9.752], [4.308, 0.776, 6.162], [5.936, 5.815, 11.354], [1.256, 8.363, 12.476], [6.03, 9.64, 9.135], [7.02, 7.79, 6.079], [8.728, 6.014, 13.116], [3.972, 0.792, 12.397], [7.302, 1.797, 8.548], [9.75, 8.72, 9.944], [4.41, 7.724, 5.717], [0.564, 7.515, 6.549], [7.869, 7.33, 13.079], [9.622, 7.086, 5.921], [4.414, 2.258, 5.413], [2.666, 3.501, 10.579], [9.227, 0.438, 11.484], [1.221, 1.483, 9.034], [6.127, 2.892, 8.588], [3.434, 6.524, 6.199], [5.127, 4.879, 12.459], [3.928, 3.719, 7.536], [5.436, 10.142, 5.804], [4.317, 1.161, 7.753], [8.194, 6.815, 6.672], [3.628, 3.622, 5.947], [8.135, 2.38, 7.264], [3.022, 6.465, 12.506], [0.884, 2.815, 6.531], [3.536, 6.479, 7.809], [10.087, 1.386, 9.249], [1.424, 10.497, 6.61], [8.848, 4.271, 8.776], [2.868, 0.084, 5.874], [5.616, 8.594, 6.368], [9.384, 3.357, 11.158], [0.703, 9.109, 6.291], [6.454, 7.109, 12.186], [2.798, 3.824, 12.166], [4.885, 10.329, 10.027], [10.112, 3.799, 6.442], [3.987, 2.701, 10.006], [3.411, 6.241, 9.402], [1.507, 2.741, 8.047], [4.907, 6.166, 10.134], [8.616, 8.604, 12.337], [3.657, 10.377, 11.107], [2.516, 7.4, 10.106], [1.16, 6.094, 18.553], [5.115, 8.861, 19.271], [10.078, 0.617, 23.058], [8.33, 10.001, 22.771], [9.375, 9.413, 16.904], [6.578, 9.679, 24.582], [8.329, 7.277, 22.579], [8.325, 2.027, 22.571], [4.238, 8.191, 17.441], [10.074, 3.332, 20.315], [9.622, 6.966, 16.062], [4.827, 8.531, 24.16], [9.968, 6.037, 21.002], [0.835, 0.977, 15.713], [1.326, 8.533, 24.163], [1.326, 4.754, 22.773], [3.252, 3.31, 20.178], [4.827, 10.002, 22.768], [8.326, 3.278, 24.157], [8.098, 7.001, 18.338], [8.328, 4.752, 22.771], [7.826, 9.098, 20.263], [8.413, 7.287, 20.321], [3.078, 1.986, 24.527], [3.082, 7.237, 24.536], [5.877, 0.8, 14.626], [6.577, 5.866, 23.062], [2.8, 0.754, 20.87], [1.396, 9.828, 20.213], [4.429, 6.369, 18.598], [4.825, 4.754, 22.772], [6.574, 7.238, 24.53], [6.576, 1.986, 24.525], [6.902, 10.149, 17.187], [1.436, 2.087, 18.44], [4.823, 7.278, 22.576], [1.65, 9.867, 18.254], [4.825, 2.027, 22.571], [10.074, 1.985, 24.53], [1.326, 10.003, 22.77], [3.077, 0.617, 23.056], [1.324, 7.28, 22.581], [5.222, 1.298, 18.753], [8.4, 2.351, 20.51], [8.328, 8.53, 24.162], [2.272, 0.926, 17.027], [3.076, 9.679, 24.583], [1.324, 2.03, 22.573], [4.826, 3.278, 24.157], [10.079, 9.677, 24.586], [10.074, 7.235, 24.539], [1.303, 6.657, 20.39], [10.076, 5.868, 23.065], [1.409, 2.448, 20.395], [1.325, 3.28, 24.159], [6.579, 0.615, 23.055], [3.076, 5.868, 23.064], [6.642, 10.263, 19.247], [10.457, 0.725, 20.872], [3.12, 5.898, 21.007], [6.533, 0.904, 20.989], [7.982, 8.038, 16.512], [4.616, 7.2, 20.411], [4.958, 2.325, 20.424], [6.576, 4.426, 24.585], [6.548, 6.405, 20.779], [2.575, 7.536, 16.552], [6.677, 3.412, 20.16], [5.824, 7.586, 16.492], [10.076, 4.426, 24.587], [5.523, 1.237, 16.508], [3.075, 4.426, 24.587], [3.983, 10.089, 16.608], [7.154, 2.437, 16.617], [0.487, 6.351, 14.033], [0.054, 8.288, 19.859], [2.187, 0.155, 10.574], [5.934, 2.22, 12.647], [3.748, 2.256, 16.524], [8.865, 0.987, 16.926], [3.249, 4.871, 14.561], [8.335, 1.149, 18.968], [6.63, 4.938, 18.005], [5.029, 8.986, 14.171], [1.217, 0.486, 13.049], [2.809, 4.694, 17.204], [7.459, 8.01, 14.489], [2.698, 8.283, 20.357], [0.565, 7.947, 17.477]]}, "structure_after_r2SCAN": {"cell_angstrom": [10.5, 10.5, 30.0], "elements": "O Si O O O O Si O O O Si O O Si O O Si Si Si O O Si O O O Si Si O Si O O O Si O O Si Si O O Si O Si O Si O O O O Si Si O O Si O O Si O O Si O O O O O O O Si O O O Si O O O Hf O O O O O Hf O O Hf O O Hf O O O Hf O O O Hf O O O Hf O Hf O O O O O O O O O O O Hf O O Hf Hf Hf O O Hf O O Hf Hf Hf Hf Hf Hf Hf O O O Hf Hf Hf O O O O O O Hf O O O Ba O O Ba O Eu O O Ba Ba Ba Ba O O Eu", "tags": "01001000101100110111010010110011010010011000100000010010000101110110111111221222111211221221211221211122211212222211212222212122211111112111121211111111111111111", "positions_angstrom": [[7.891, 5.193, 6.552], [9.268, 1.786, 10.561], [6.822, 0.282, 8.281], [1.609, 0.13, 8.232], [1.507, 2.378, 10.428], [0.536, 1.276, 6.11], [8.693, 3.921, 7.216], [8.406, 7.182, 8.253], [3.721, 8.806, 12.009], [0.491, 7.145, 8.145], [8.851, 4.683, 10.355], [7.726, 1.838, 10.105], [2.058, 3.404, 5.602], [9.74, 7.282, 9.192], [9.734, 6.064, 10.28], [7.221, 9.244, 10.217], [4.563, 2.6, 8.49], [2.644, 7.594, 11.811], [3.773, 4.807, 13.029], [7.277, 4.839, 10.691], [5.439, 8.671, 7.985], [8.682, 9.36, 10.928], [3.94, 5.146, 5.463], [1.858, 6.798, 5.872], [2.616, 4.798, 9.72], [4.308, 0.776, 6.162], [6.013, 5.65, 11.269], [1.271, 7.899, 12.55], [6.03, 9.64, 9.135], [7.02, 7.79, 6.079], [8.862, 5.743, 12.723], [4.02, 0.784, 12.405], [7.302, 1.797, 8.548], [9.771, 8.734, 9.907], [4.41, 7.724, 5.717], [0.564, 7.515, 6.549], [8.055, 7.095, 12.913], [9.622, 7.086, 5.921], [4.414, 2.258, 5.413], [2.705, 3.435, 10.583], [9.216, 0.392, 11.487], [1.221, 1.483, 9.034], [6.127, 2.892, 8.588], [3.434, 6.524, 6.199], [5.272, 4.626, 12.332], [3.928, 3.719, 7.536], [5.436, 10.142, 5.804], [4.317, 1.161, 7.753], [8.194, 6.815, 6.672], [3.628, 3.622, 5.947], [8.135, 2.38, 7.264], [3.342, 6.336, 12.63], [0.884, 2.815, 6.531], [3.536, 6.479, 7.809], [10.096, 1.359, 9.256], [1.424, 10.497, 6.61], [8.848, 4.271, 8.776], [2.868, 0.084, 5.874], [5.616, 8.594, 6.368], [9.474, 3.32, 11.147], [0.703, 9.109, 6.291], [6.554, 6.928, 12.134], [2.782, 3.812, 12.152], [4.853, 10.189, 10.071], [10.112, 3.799, 6.442], [4.021, 2.653, 10.008], [3.463, 6.149, 9.393], [1.507, 2.741, 8.047], [4.974, 6.02, 10.067], [8.67, 8.484, 12.254], [3.66, 10.291, 11.2], [2.654, 7.286, 10.213], [1.693, 5.516, 18.472], [5.734, 8.301, 19.21], [10.682, 0.065, 22.931], [8.934, 9.449, 22.644], [9.942, 8.909, 16.636], [7.182, 9.127, 24.456], [8.933, 6.725, 22.452], [8.929, 1.476, 22.445], [4.79, 7.662, 17.42], [10.528, 2.749, 20.236], [10.025, 6.406, 15.869], [5.431, 7.979, 24.033], [10.571, 5.51, 20.884], [1.356, 0.539, 15.67], [1.93, 7.981, 24.037], [1.93, 4.202, 22.647], [3.714, 2.74, 20.015], [5.431, 9.45, 22.642], [8.93, 2.726, 24.031], [8.715, 6.553, 18.226], [8.932, 4.2, 22.645], [8.431, 8.57, 20.182], [9.018, 6.768, 20.221], [3.682, 1.434, 24.4], [3.686, 6.685, 24.409], [6.268, 0.284, 14.558], [7.181, 5.314, 22.936], [3.5, 0.216, 20.755], [2.072, 9.281, 20.077], [5.011, 5.827, 18.507], [5.429, 4.202, 22.645], [7.178, 6.686, 24.404], [7.18, 1.434, 24.398], [7.49, 9.614, 17.12], [1.913, 1.489, 18.348], [5.427, 6.726, 22.449], [2.273, 9.32, 18.124], [5.429, 1.476, 22.445], [10.678, 1.433, 24.404], [1.93, 9.451, 22.644], [3.681, 0.065, 22.93], [1.928, 6.728, 22.454], [5.762, 0.685, 18.657], [8.771, 1.872, 20.422], [8.932, 7.978, 24.035], [2.838, 0.415, 16.939], [3.68, 9.127, 24.457], [1.928, 1.478, 22.447], [5.43, 2.726, 24.03], [10.683, 9.125, 24.46], [10.678, 6.683, 24.413], [1.902, 6.132, 20.288], [10.68, 5.316, 22.938], [1.844, 1.891, 20.294], [1.929, 2.729, 24.033], [7.183, 0.063, 22.929], [3.68, 5.317, 22.937], [7.236, 9.717, 19.175], [11.167, 0.145, 20.738], [3.713, 5.36, 20.892], [7.112, 0.382, 20.88], [8.461, 7.578, 16.397], [5.224, 6.637, 20.319], [5.347, 1.692, 20.311], [7.18, 3.875, 24.458], [7.176, 5.857, 20.646], [3.167, 7.017, 16.492], [7.072, 2.859, 20.022], [6.358, 7.072, 16.457], [10.68, 3.874, 24.461], [6.086, 0.684, 16.478], [3.679, 3.875, 24.46], [4.546, 9.566, 16.57], [7.697, 1.915, 16.537], [0.59, 5.659, 13.792], [0.7, 7.768, 19.748], [2.166, -0.04, 10.688], [6.068, 1.963, 12.828], [4.325, 1.733, 16.486], [9.532, 0.525, 16.881], [3.646, 4.468, 14.547], [8.876, 0.622, 18.932], [7.21, 4.451, 17.919], [5.292, 8.515, 14.188], [1.167, -0.069, 13.115], [3.363, 4.174, 17.169], [7.822, 7.591, 14.42], [3.341, 7.726, 20.225], [1.089, 7.382, 17.337]]}, "run_times": ["melt and quench of 2 cells with the learned potential PET-MAD, 64 runs (161 atoms): 1,944 to 5,264 s each on 4 vCPUs (AMD EPYC, Intel Xeon).", "r²SCAN relaxation in VASP, 128 runs (161 atoms): 1,142 to 6,429 s each on 16 vCPUs (AMD EPYC, Intel Xeon).", "HSE06 single point in VASP, 4 runs (161 atoms): 1,401 to 2,580 s each on 16 vCPUs (AMD EPYC)."]}